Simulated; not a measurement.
{"molecule": "NiF(iPr-amd)", "what": "The cross section and rate for the ionisation of (N,N'-diisopropylacetamidinato)fluoronickel by electrons, with its polarisability, in the gas", "formula": "C8H17FN2Ni", "ligands": {"iPr-amd": "N,N'-diisopropylacetamidinato"}, "about": "Each species is calculated as one molecule in vacuum, in its lowest form found. Molecules are chosen to fill series, and some have never been made.", "series": ["The ions of Ni(iPr-amd)X, in the gas", "The ions of NiFX, in the gas", "The ions of NiF₂₋ₙ(iPr-amd)ₙ, in the gas"], "method": {"structure": "The lowest form found of the neutral, a triplet, from starts that the learned potential OrbMol-v2 proposed. It was relaxed in ωB97X-D3(BJ), in PySCF.", "cross_section": "The binary-encounter-Bethe (BEB) model of Kim and Rudd (Phys. Rev. A 50, 3954), a formula with no fitted constant, on the binding and kinetic energies of Hartree–Fock orbitals from PySCF 2.15.1. Those are in def2-TZVP. The level with the largest share (83%) of the orbital that ωB97X-D3(BJ)'s ion lacks is moved to ωB97M-V's vertical ionisation energy, as is any that lies above that, and the others keep Hartree–Fock's energies, which are often too deep. The rates depend strongly on those levels, so they're rougher than the peak. It's the total over all the ions that a collision gives, but leaves out excitation followed by autoionisation. Orbitals of like energies are listed together. Atoms beyond Ne have that basis uncontracted, and SBKJC core potentials, after Huo and Kim (Chem. Phys. Lett. 319, 576). Ionisation from those cores is left out.", "on_G₀W₀'s_levels": "The same sum, on ωB97X-D3(BJ)'s orbitals in that basis, with their binding energies from PySCF's G₀W₀ (density-fitted, by analytic continuation), and with no level moved. Each estimates a band of the photoelectron spectrum, without spin–orbit coupling, though beyond about 20 eV a real band often breaks up into satellites. Levels that DFT puts deeper than 40 eV only keep DFT's energies, and are marked so. A level's make-up is Löwdin's, in the free atoms' orbitals. Each spin has levels of its own, which only roughly stand for the ion's multiplets.", "dipole_and_polarisability": "ωB97M-V without its VV10 term, in PySCF, with all electrons in x2c-TZVPPall and diffuse functions. The polarisability is the electronic part alone, from the dipole in small static fields."}, "checks_against_measurements": ["On 1 measured peak cross section of a transition metal's compound, BEB on Hartree–Fock's levels is off by 0.30 Å² (2.0%), but that is too few to judge. BEB on G₀W₀'s levels is off by 9.7%.", "The rates, and the cross sections away from the peak, aren't checked.", "On 23 measured first photoelectron bands of transition metals' compounds (mostly closed shells), G₀W₀ is off by a mean of 0.25 eV (2.6%) and at most 0.7 eV, which passes the limit of 5% that was set beforehand. Their deeper levels aren't checked.", "On 16 measured polarisabilities (of hydrides, halides, three metallocenes and OsO4), ωB97M-V is off by a mean of 0.31 Å³ (3.6%), which passes the limit of 6% that was set beforehand, as do its trends. It had no case like this one, so this counts as unchecked."], "doubts": ["Some of these results are doubtful; see the notes after them."], "vertical_ionisation_energy_eV": {"ωB97M-V": 7.87, "PBE0-D3(BJ)": 7.7, "r²SCAN-D4": 7.65, "B2GP-PLYP-D3(BJ)": 7.92}, "Hartree–Fock_orbitals_[binding_eV,kinetic_eV,electrons]": [[8.9, 48.2, 2, "moved to the ionisation energy"], [11.2, 65.1, 1], [11.7, 43.7, 1], [12.1, 46.9, 2], [12.4, 40.3, 2], [13.2, 39.5, 2], [13.5, 33.5, 3], [13.7, 37.7, 2], [13.8, 69.7, 1], [13.8, 87.8, 1], [14.0, 42.4, 2], [14.3, 90.5, 3], [14.4, 79.1, 1], [14.5, 53.0, 1], [14.6, 34.3, 3], [14.7, 70.1, 1], [14.8, 29.2, 2], [15.4, 30.0, 1], [15.5, 33.1, 3], [15.9, 28.8, 1], [15.9, 33.0, 1], [16.2, 180.4, 1], [16.4, 28.8, 1], [16.4, 45.0, 1], [16.7, 28.6, 1], [16.8, 34.7, 2], [16.8, 160.3, 1], [17.1, 128.9, 1], [17.2, 72.0, 1], [17.7, 74.9, 1], [18.5, 78.2, 1], [18.6, 34.5, 1], [18.6, 134.9, 2], [18.6, 221.9, 1], [19.4, 169.6, 1], [19.7, 41.5, 1], [19.9, 71.4, 1], [20.5, 151.9, 1], [20.6, 239.2, 1], [21.2, 39.1, 1], [21.5, 100.8, 1], [23.0, 41.2, 2], [25.4, 35.0, 4], [27.3, 37.7, 2], [27.4, 42.7, 2], [29.0, 37.8, 2], [31.9, 47.0, 2], [34.8, 48.8, 2], [39.2, 105.2, 2], [85.7, 125.6, 3], [92.8, 127.6, 3], [132.3, 66.2, 1], [138.3, 66.9, 1], [306.1, 435.9, 16], [422.6, 601.8, 4], [712.0, 1013.4, 2]], "BEB_cross_section_Å²": {"8 eV": 0.0223, "10 eV": 0.385, "12 eV": 0.761, "15 eV": 2.27, "20 eV": 7.32, "30 eV": 15.6, "50 eV": 23.5, "70 eV": 25.8, "100 eV": 26.0, "200 eV": 21.8, "500 eV": 13.4, "1000 eV": 8.33}, "its_peak": {"eV": 86, "Å²": 26.2}, "BEB_rate_coefficient_for_Maxwellian_electrons_m³_per_s": {"kT = 2 eV": {"value": 5.5e-16, "with_the_methods'_highest_and_lowest_ionisation_energies": [5.3e-16, 6.1e-16]}, "kT = 3 eV": {"value": 4e-15, "with_the_methods'_highest_and_lowest_ionisation_energies": [4e-15, 4.2e-15]}, "kT = 5 eV": {"value": 2.7e-14, "with_the_methods'_highest_and_lowest_ionisation_energies": [2.7e-14, 2.8e-14]}, "kT = 10 eV": {"value": 1.6e-13, "with_the_methods'_highest_and_lowest_ionisation_energies": [1.5e-13, 1.6e-13]}}, "on_G₀W₀'s_levels": {"G₀W₀_levels_[binding_eV,kinetic_eV,electrons,make-up]": [[8.1, 57.0, 2, "80% N 2p"], [9.4, 111.4, 1, "44% N 2p"], [10.3, 130.2, 2, "38% Ni 3d, 20% N 2p"], [10.6, 167.5, 1, "62% Ni 3d"], [10.7, 114.3, 1, "37% Ni 3d, 25% N 2p"], [10.9, 72.0, 1, "37% N 2p, 23% C 2p"], [11.2, 103.8, 1, "34% F 2p, 27% C 2p"], [11.3, 136.6, 1, "44% F 2p, 34% Ni 3d"], [11.5, 92.3, 1, "38% F 2p"], [11.8, 66.3, 1, "40% C 2p, 29% F 2p"], [12.1, 64.2, 1, "42% F 2p, 34% C 2p"], [12.1, 75.1, 1, "35% F 2p, 31% C 2p"], [12.2, 95.4, 1, "55% F 2p, 20% Ni 3d"], [12.3, 46.3, 1, "54% C 2p, 20% H 1s"], [12.3, 75.7, 1, "39% C 2p"], [12.6, 39.2, 1, "61% C 2p, 29% H 1s"], [12.7, 45.7, 3, "51% C 2p, 28% H 1s"], [12.7, 82.3, 2, "34% C 2p, 21% Ni 3d"], [12.8, 166.1, 2, "64% Ni 3d"], [13.0, 46.0, 2, "44% C 2p, 29% H 1s"], [13.0, 73.1, 1, "30% C 2p, 20% H 1s"], [13.7, 29.4, 1, "57% C 2p, 36% H 1s"], [13.7, 49.8, 2, "49% C 2p, 30% H 1s"], [13.8, 102.4, 1, "48% F 2p, 24% Ni 3d"], [13.8, 146.3, 1, "49% Ni 3d, 28% F 2p"], [13.9, 36.2, 3, "54% C 2p, 34% H 1s"], [14.2, 166.7, 1, "63% Ni 3d"], [14.3, 43.0, 1, "60% C 2p, 27% H 1s"], [14.5, 31.6, 2, "64% C 2p, 26% H 1s"], [14.6, 50.1, 2, "55% C 2p, 24% H 1s"], [14.9, 31.1, 1, "58% C 2p, 31% H 1s"], [15.1, 102.6, 1, "34% C 2p, 34% Ni 3d"], [15.2, 44.4, 1, "58% C 2p, 24% H 1s"], [15.4, 29.3, 2, "66% C 2p, 24% H 1s"], [15.6, 48.3, 2, "53% C 2p"], [15.7, 28.8, 1, "57% C 2p"], [16.6, 40.5, 2, "55% C 2p"], [17.0, 31.6, 1, "55% C 2p, 24% N 2p"], [17.1, 35.7, 1, "52% C 2p, 26% N 2p"], [17.7, 37.6, 2, "43% C 2p"], [19.0, 40.8, 2, "30% C 2p, 28% H 1s"], [20.4, 41.2, 2, "29% C 2s, 23% N 2p"], [22.5, 35.9, 4, "48% C 2s, 33% H 1s"], [23.7, 44.0, 2, "38% C 2s, 22% C 2p"], [23.9, 38.1, 2, "43% C 2s, 26% H 1s"], [25.2, 38.8, 2, "59% C 2s"], [27.1, 47.4, 2, "35% N 2s, 30% C 2s"], [29.4, 49.6, 2, "41% N 2s, 34% C 2s"], [33.4, 106.7, 2, "95% F 2s"], [74.2, 125.3, 3, "100% Ni 3p", "DFT's"], [77.0, 126.6, 3, "100% Ni 3p", "DFT's"], [115.2, 66.0, 1, "99% Ni 3s", "DFT's"], [117.9, 66.4, 1, "99% Ni 3s", "DFT's"], [280.1, 435.5, 16, "99% C 1s", "DFT's"], [391.9, 601.3, 4, "100% N 1s", "DFT's"], [670.9, 1012.9, 2, "100% F 1s", "DFT's"]], "BEB_cross_section_Å²": {"10 eV": 0.296, "12 eV": 0.856, "15 eV": 3.19, "20 eV": 9.12, "30 eV": 18.4, "50 eV": 27.0, "70 eV": 29.5, "100 eV": 29.7, "200 eV": 24.9, "500 eV": 15.4, "1000 eV": 9.59}, "its_peak": {"eV": 86, "Å²": 29.9}, "BEB_rate_coefficient_for_Maxwellian_electrons_m³_per_s": {"kT = 2 eV": 6.1e-16, "kT = 3 eV": 4.9e-15, "kT = 5 eV": 3.3e-14, "kT = 10 eV": 1.8e-13}, "agreement": "Its first level, at 8.07 eV, is 2% above ωB97M-V's vertical ionisation energy without its spin–orbit shift. Its peak is 14% above that on Hartree–Fock's levels, and its rate at kT = 3 eV is 21% above theirs."}, "in_ωB97M-V": {"dipole_moment_D": 5.65, "mean_polarisability_Å³": 20.9}, "atoms_in_ωB97X-D3(BJ)_Å": "Ni 0.000 0.000 0.000; F 1.556 0.714 0.465; C 0.311 2.077 -3.014; C -1.116 1.772 -2.564; C -1.796 3.007 -1.965; N -1.065 0.698 -1.589; C -2.008 -0.157 -1.298; C -3.335 -0.290 -1.992; N -1.645 -0.913 -0.235; C -2.415 -2.029 0.286; C -2.075 -3.326 -0.455; C -2.140 -2.157 1.783; H 0.327 2.896 -3.751; H 0.925 2.370 -2.147; H 0.773 1.188 -3.468; H -1.696 1.443 -3.447; H -2.830 2.782 -1.660; H -1.243 3.344 -1.073; H -1.822 3.836 -2.690; H -3.515 -1.334 -2.286; H -4.142 0.005 -1.303; H -3.389 0.346 -2.884; H -3.494 -1.822 0.156; H -2.667 -4.172 -0.070; H -1.006 -3.562 -0.326; H -2.270 -3.234 -1.535; H -1.067 -2.349 1.955; H -2.411 -1.231 2.311; H -2.708 -2.992 2.223", "notes_on_the_results": {"doubts": ["In B2GP-PLYP-D3(BJ), NiF(iPr-amd)⁺ at the neutral's structure slid away from the electronic state that it started in."]}, "run_times": ["ωB97X-D3(BJ) relaxations of a neutral species, with its vibrations, and its single points in four functionals and with spin–orbit coupling, and its ions at that structure, its Hartree–Fock orbitals and its dipole in small fields, in PySCF (29 atoms): 5,196 s on 16 vCPUs (AMD EPYC).", "ωB97X-D3(BJ) single points of a neutral and its cation, with the neutral's Hartree–Fock orbitals and G0W0 levels, in PySCF (29 atoms): 763 s on 16 vCPUs (Intel Xeon)."]}